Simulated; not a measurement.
{"film": "NiAl", "face": "NiAl(110)", "precursor": "Ni(EtCp)2", "co_reactants": ["AlH(CH3)2"], "abbreviations": {"EtCpH": "1-ethylcyclopentadiene, C7H10", "EtCp": "ethylcyclopentadienyl, C7H9"}, "about": "A calculated cycle of thermal atomic layer deposition (ALD), in growth on one face of the film itself, so it says nothing of nucleation on another material. Its values are calculated, and use a measurement only where they say so. The precursor and the process may never have been tried, and volatility wasn't calculated. * marks an adsorbed species, (g) a gas and (s) a solid. Formulas show which atoms are joined, and no multiple bonds.", "caveat": "In rev-vdW-DF2's tests of this slab with Cl, CO and an adatom, a finer k-mesh than the energies' moved an energy of adsorption by up to 0.02 eV (1.2%), a wider cell (where the site was the same) by 0.01 eV (1.1%), and more held layers by 0.04 eV (2.9%), where the percentages are of those energies' mean size.", "series": ["Thermal ALD on NiAl(110) with AlH(CH3)2, in which the metal's precursor changes", "Thermal ALD on NiAl(110) from Ni(EtCp)2, in which the co-reactant changes", "Thermal ALD from Ni(EtCp)2 and AlH(CH3)2, in which the film or its face changes"], "conditions": "Ni(EtCp)2 at 10 Pa for 2 s, then AlH(CH3)2 at 100 Pa for 10 s, each followed by 5 s in vacuum. Single AlH(CH3)2 units are in equilibrium with larger molecules, which are taken to land as such units with no barrier.", "method": {"slab": "The slab was cut from the crystal at rev-vdW-DF2's lattice (a = 2.881 Å), and is 6.2 Å thick, with its lowest 50% of atoms held and Al and Ni outermost. In rev-vdW-DF2 it had the lowest surface energy of 8 endings of 5 low-index faces that aren't polar, each in its smallest cell, at chemical potentials midway between those of the film's equilibria with its two neighbouring solids.", "dft": "Plane-wave PAW DFT in our DFT code. Each adsorbed fragment and each step was calculated alone on a slab about 11 to 14 Å wide. Learned potentials proposed poses and paths, and rev-vdW-DF2 gave the structures and the adsorbates' harmonic vibrations. r²SCAN+rVV10, optB88-vdW and RPBE are single points on those. optB88-vdW is close kin to rev-vdW-DF2, so their agreement shows little. RPBE has no dispersion, and can leave a molecule unbound on those structures, which acts as a false barrier to its landing, so its kinetics means little for bulky precursors.", "network": "The steps were listed by rule: the loss of each ligand, the scissions of small fragments, chosen transfers of H and of ligands, and the ways to volatile products. A step outside that list may be faster. A metal complex or silane that any of our cycles doses is taken only in the pose in which it lands, even where a step makes it on the face. Some have a form that is lower by 0.2 to about 2 eV, so such a step can be far too slow. A larger ligand breaks down only by the one or two routes that a rough search with the learned potential PET-MAD found easiest, and takes H in one order. That choice matters: for one Ru precursor, adding other cycles' carbon fragments cut the growth 7 to 600 times, and the precursor's own deposition thousands of times. The co-reactant by itself runs on all this cycle's steps, which depend on the precursor's ligands, so its own deposit, and whether growth counts as self-limited, can differ greatly between cycles on one face.", "rates": "Harmonic transition-state theory, on the adsorbates' own modes less a saddle's lowest, with those under 50 cm⁻¹ raised to that, and ideal gases with their full entropy. There's no tunnelling, and equivalent paths count once. Diffusion and a molecule's landing in its adsorbed state are assumed to have no barrier. An atom joins or leaves a solid, with no barrier, as a bare adatom. On a flat face a lone one usually lies well above the solid, so the last ligand may leave more easily at a real step or island. A metal atom can also do so with one of the face's O, as at a kink, and in a further run with one halogen. Either can give etching, which may or may not be real. Where DFT's layers of a compound film's own elements, or of Al or Zn, gather into islands, atoms also pass straight between those and the solids, which can speed etching as well as growth, though a step's values are a lone adatom's. Other atoms first have to leave theirs.", "simulation": "Our own mean-field rate equations, with 15 sites a nm² and nothing fitted to measurements, ran from the clean face for up to 100 cycles. Residues can go on building up for thousands, so even a growth that isn't marked as still changing may later fall, or stop. By-products never return, one with a metal, Si or B but no C or H leaves no faster than its vapour pressure in that functional allows (where it isn't also a reactant, and the calculated solids and 100 Pa of O2 can make it up; RPBE's is often many powers of ten above the others', and can give false etching), and the face keeps its structure. In a cycle, residues stay on top and block the face, and a solid that their chemical potentials favour is only noted. The precursor was also run by itself, on the steps that all its cycles on this face share, and once more with its metal's carbides, nitrides, oxides and phosphides free to grow and one atomic layer of the film within reach. Any carbon of its own can also become graphite, with no barrier, in a third such run, and in no other. In those three its own O, and its N except on a nitride, are crowded as its other fragments are. No other solid has a surface of its own, so the model can miss the growth of an oxide that ends a real window. The cycles ended sooner only where they repeated exactly, or were very slow to integrate. Any others are marked as still changing if their deposit varied by over 5% plus 0.005 atoms a nm² in the last 30, unless they swing. A swing's mean can depend on the time steps. The metal and each calculated compound of the film's two elements can grow, with no barrier to nucleation or to mixing, though a bare metal atom reaches a compound only through its pure solid, and one atomic layer of the earlier film can react in each cycle, or in the whole of a reactant's run by itself. Many windows rest on that depth. Bare foreign adatoms that are under 1e-20 a site name no solid, unless the face also holds islands of them, or bare carbon chains.", "crowding": "A fragment's binding weakens as in DFT's layers of it, or of one with the same two or more atoms other than H, and steeply beyond the densest, which a small cell can make too sharp for a large ligand. Any other, and NH3, is raised by the layer's spreading pressure times its van der Waals footprint, and if it's volatile by at most its binding. Any attraction in DFT's layers is left out, unless single atoms gather into islands. A gas with a calculated vapour pressure counts as volatile above 1e-4 Pa, a sharp switch that can itself start or stop the growth. Only this cycle's own layers lend their curves, so another cycle on this face may crowd the same fragment differently. A molecule that may lie on top of the layer takes almost no room, so one that evaporates slowly can pile up past a layer. A metal complex's saddle is raised as its reactants are, and any other by the mean of its two sides. There are no hydrogen bonds between unlike species, so NH3 and H2O are hindered too much. In 5678 of our rev-vdW-DF2 calculations of a fragment or a saddle in a layer of another, made after this rule was chosen, the mean rise was 0.52 eV, and 0.80 eV by this rule, whose mean error was 0.50 eV (77% of the rises' mean size). 40% of those layers were of O, CO, Cl or F, and 75% on pure metals. A full layer can jam, since a step's products need their whole size in it, which can give a false lack of growth. Growth can be very sensitive to those sizes: making one residue 7% smaller cut one cycle's a hundredfold, and giving fragments that differ only in H their own sizes, in place of one, moved some onsets by over 200 K, in several functionals alike. The model also assumes that H crowds only H, that bare metal atoms crowd only each other, that a co-reactant's own O, N, halogen, Si, B, Al or Zn species crowd only each other (but for O beside a halide or oxide precursor), and that all the rest crowd each other. In DFT's layers those groups do crowd each other. The assumption stands in for a real layer's defects and for reactions on top of it, so the groups' amounts can add up to more than a real face holds. One further run has a single group. Where a layer was calculated in two cells, and its lone fragment binds more strongly in the wider one than in the narrower, that gain is left out, as is any smaller repulsion."}, "checks_against_measurements": ["This model missed our pass mark against published processes (70% of each outcome right, and temperatures within 50 K, better than guessing their median and 75% in order). So did an earlier version, whose cases guided its changes. It ran at its own doses, on flat faces, and is fitted to no case, but wasn't built blind to any. Growth counted, self-limited or not, at any temperature that the paper tried, unless one foreign solid stayed favoured. The figures are rev-vdW-DF2's. Its new cases are too few for a pass. Of 6 processes that grew the metal, it grew it in 3, but all of those are just old cases with one more dose. In 6 that grew an oxide or a nitride, it grew no metal, but nothing else either. For 7 precursors, its temperatures of decomposition were a mean 219 K from the published ones (42% of the absolute temperature; +162 K with its sign), or 120 K (23%; +40 K) if their carbon can become graphite, against 85 K for guessing their median. Many of the published ones are only upper bounds, and one is disputed. On the old cases, which are no test of the changes, it grew the metal in 19 of the 24 that did (RPBE in 4, and rev-vdW-DF2 in 2 if every adsorbate crowds every other), and wrongly in 3 of the 11 that didn't. It was off by 78 K (16%; +58 K) in 18 lowest reported temperatures of growth, against 47 K for guessing, and by 267 K (50%; +255 K) in 8 of decomposition, or 126 K (24%; +37 K) with graphite, against 86 K. Temperatures outside 50 to 650 °C count as those ends, and without graphite 9 of the 15 precursors didn't decompose below 650 °C. Most of the processes that grew the metal burn the ligands of Ru, Rh or Ir, and none confirms the model's growth from a chloride, or of a silicide or an aluminide.", "Against the tabulated enthalpies of 26 whole reactions of 12 precursors (halides, carbonyls and RuO₄), for each molecule of precursor, the mean absolute error was 1.57 eV (47% of the mean size) in rev-vdW-DF2, 1.59 (47%) in r²SCAN+rVV10, 1.94 (57%) in optB88-vdW and 1.76 (52%) in RPBE. Every one was too far uphill in every method, so the methods' spread doesn't show this error. VASP repeated three of them in all but RPBE, and was a further 0.05 to 0.36 eV uphill (2% to 13% of the error). In rev-vdW-DF2, 93 differences between them of over 0.3 eV (5.1 on average) were 15% off, and 95% had the right sign. So rev-vdW-DF2 missed our pass mark (0.5 eV and 15%). For 3 that burn two precursors' ligands, the mean absolute error was 5.53 eV (8.9% of the mean size) in rev-vdW-DF2, 4.46 (7.1%) in r²SCAN+rVV10, 5.67 (9.1%) in optB88-vdW and 4.88 (7.8%) in RPBE. So rev-vdW-DF2 missed our pass mark (the same).", "Against 15 barriers of small molecules on Ru, Rh, Ir and NiAl, derived from measurements (three are those of functionals that match molecular beams, one of them RPBE), the mean absolute error was 0.41 eV (46% of the mean size) in rev-vdW-DF2, 0.50 (55%) in r²SCAN+rVV10, 0.35 (39%) in optB88-vdW and 0.16 (18%) in RPBE. On average rev-vdW-DF2 put the 7 from the gas 0.56 eV (77%) too low, the 5 splittings on the surface 0.29 eV (31%) too low and the 3 recombinations 0.28 eV (22%) too high. In rev-vdW-DF2, 29 differences between them of over 0.2 eV (0.87 on average) were 58% off, and 86% had the right sign. So rev-vdW-DF2 missed our pass mark (0.2 eV and 25%, with differences under 50% off and 85% right in sign). RPBE met it. Trends between faces are barely tested. No measured case had a halogen, a precursor or a large ligand, or was on Mo or a silicide.", "Against 9 binding energies of H, O and small molecules on Ru, Rh and Ir, derived from measurements, the mean absolute error was 0.33 eV (29% of the mean size) in rev-vdW-DF2, 0.49 (43%) in r²SCAN+rVV10, 0.33 (29%) in optB88-vdW and 0.29 (25%) in RPBE. In rev-vdW-DF2, all of them were too strong. RPBE's error is mostly that of NH₃ and two alkanes, which it binds too weakly or not at all. In rev-vdW-DF2, 7 differences between them of over 0.2 eV (0.61 on average) were 25% off, and 100% had the right sign. So rev-vdW-DF2 missed our pass mark (0.2 eV and 25%, with differences under 50% off and 85% right in sign). Trends between faces are barely tested. No measured case had a halogen, a precursor or a large ligand, or was on Mo or a compound."], "this_network": {"fragments": 64, "steps": {"with a saddle": 80, "with no saddle on their lowest proposed path": 4, "with an estimated top": 2}, "layers": 10}, "how_steps_are_given": "Each functional's list is the reaction energy and the barrier (electronic, in eV), and log10 of the rate constant per second at 200, 300 and 400 °C. All are for the bare face, and count from reactants that lie apart, so crowding changes them. A rate is the constant times each reactant's coverage, and a landing's is for one site at its dose's pressure. The bonds and the prefactor are rev-vdW-DF2's, and the prefactor goes with the electronic barrier at 300 °C. The lists of fastest steps rank only scissions, chosen transfers and desorption, and not additions or most other reverse steps, which may be faster.", "cycle": {"simulation": "rev-vdW-DF2's at 400 °C", "outcome": "the cycles deposit an excess of the co-reactant's metal, with solid C favoured; the co-reactant by itself, from the clean face, goes on depositing its own metal; the precursor by itself deposits more if its residues can form Ni3C (which is unstable to its elements at 300 °C, and so stands for an impure film)", "route": "A closed route for one unit of film, which doesn't run at any useful rate. It's pieced together from the commonest steps in any of that simulation's cycles, with a preference for taking up a co-reactant and for ordinary by-products.", "net": {"reaction": "Ni(EtCp)2(g) + 3 AlH(CH3)2(g) → NiAl(s) + 2 Al(CH3)3(g) + 2 cyclo[C(CHCH3)CHCHCHCH](g) + 5/2 H2(g)", "electronic energy, and free energy at 200, 300 and 400 °C with each gas at 1 bar, in eV": {"rev-vdW-DF2": [-1.23, -2.84, -3.13, -3.42], "r²SCAN+rVV10": [-0.79, -2.39, -2.68, -2.97], "optB88-vdW": [-1.12, -2.73, -3.02, -3.31], "RPBE": [-1.45, -3.06, -3.34, -3.63]}, "agreement": "The functionals agree on the sign at 300 °C, where they differ by up to 0.66 eV, or 22% of its mean size.", "by_other_methods": {"about": "Enthalpy at 298 K, partly from measurement. The gases and the solid's free atoms are in each method, in Gaussians, with rev-vdW-DF2's vibrations. The atoms condense by their elements' measured enthalpies of sublimation (CRC Handbook, 2000), and a compound forms from its elements in rev-vdW-DF2. It has no spin–orbit coupling, whose lowering of a heavy atom would put deposition further downhill. No rate or simulation uses it. Against the tabulated enthalpies of 12 reductions of gaseous halides and oxides by H₂, the mean absolute error was 0.46 eV (20% of the mean size) in ωB97M-V, 0.55 (23%) in ωB97M(2) and 0.35 (15%) in CCSD(T). So ωB97M-V missed our pass mark (0.5 eV and 15%). On the 26 reactions by which the slabs' methods were checked, the mean absolute error was 0.72 eV (21% of the mean size) in ωB97M-V, 0.85 (25%) in ωB97M(2) and 0.32 (9.4%) in CCSD(T). On the 3 that burn ligands, the mean absolute error was 1.68 eV (2.7% of the mean size) in ωB97M-V, 1.68 (2.7%) in ωB97M(2) and 0.32 (2.1%) in CCSD(T) (on the 1 that gave a value). No scored case had Rh or Ir. The double hybrid ωB97M(2) can break down on Ni and Co complexes: it gives 4.0 eV for Ni(CO)4 → Ni + 4 CO, over twice CCSD(T)'s 1.9. No scored case had Co.", "enthalpy_at_25_°C_eV": {"ωB97M-V": -0.97, "ωB97M(2)": -0.06}}}, "doses": [{"dose": "Ni(EtCp)2", "sum": "Ni(EtCp)2(g) + Al* → NiAl(s) + 2 cyclo[C(CHCH3)CHCHCHCH](g) + H2(g)", "steps": [{"step": "Ni(EtCp)2(g) → Ni(EtCp)2*", "rev-vdW-DF2": [-1.04, 0.0, 3.7, 3.7, 3.6], "r²SCAN+rVV10": [-1.03, 0.0, 3.7, 3.7, 3.6], "optB88-vdW": [-1.14, 0.0, 3.7, 3.7, 3.6], "RPBE": [0.18, 0.18, -4.7, -4.2, -3.8]}, {"step": "Ni(EtCp)2* → Ni(EtCp)* + (EtCp)*", "rev-vdW-DF2": [-1.71, 0.75, 5.7, 6.9, 7.8], "r²SCAN+rVV10": [-1.71, 0.88, 4.4, 5.8, 6.9], "optB88-vdW": [-1.54, 0.78, 5.4, 6.7, 7.6], "RPBE": [-0.74, 1.16, 1.4, 3.3, 4.7], "bonds_at_the_saddle": "Ni–C 2.02 Å", "log10_prefactor": 13.6}, {"step": "Ni(EtCp)* → Ni(cyclo[C(CHCH3)CHCHCHCH])* + H*", "rev-vdW-DF2": [0.62, 1.03, 3.7, 5.3, 6.5], "r²SCAN+rVV10": [0.63, 1.07, 3.3, 5.0, 6.2], "optB88-vdW": [0.64, 1.06, 3.3, 5.0, 6.2], "RPBE": [0.87, 1.18, 2.1, 3.9, 5.3], "bonds_at_the_saddle": "C–H 1.90 Å", "log10_prefactor": 14.4}, {"step": "Ni(cyclo[C(CHCH3)CHCHCHCH])* → Ni* + cyclo[C(CHCH3)CHCHCHCH]*", "note": "Its top is the highest of several saddles.", "rev-vdW-DF2": [1.04, 1.35, -1.0, 1.4, 3.2], "r²SCAN+rVV10": [1.09, 1.43, -1.9, 0.7, 2.6], "optB88-vdW": [1.11, 1.43, -1.8, 0.8, 2.6], "RPBE": [1.38, 1.69, -4.6, -1.5, 0.6], "bonds_at_the_saddle": "Ni–C 2.83 Å", "log10_prefactor": 13.3}, {"step": "(EtCp)* → cyclo[C(CHCH3)CHCHCHCH]* + H*", "rev-vdW-DF2": [0.2, 0.8, 5.9, 7.1, 8.0], "r²SCAN+rVV10": [0.15, 0.82, 5.8, 7.0, 7.9], "optB88-vdW": [0.2, 0.84, 5.5, 6.8, 7.7], "RPBE": [0.45, 0.95, 4.4, 5.9, 6.9], "bonds_at_the_saddle": "C–H 1.78 Å", "log10_prefactor": 14.2}, {"step": "cyclo[C(CHCH3)CHCHCHCH]* → cyclo[C(CHCH3)CHCHCHCH](g)", "times": "2", "rev-vdW-DF2": [1.34, 1.34, 4.6, 7.0, 8.7], "r²SCAN+rVV10": [1.61, 1.61, 1.7, 4.6, 6.7], "optB88-vdW": [1.26, 1.26, 5.5, 7.8, 9.3], "RPBE": [-0.28, 0.0, 13.0, 13.1, 13.1], "log10_prefactor": 18.8}, {"step": "2 H* → H2*", "note": "Its top is the highest of several saddles.", "rev-vdW-DF2": [0.57, 0.78, 5.4, 6.9, 7.9], "r²SCAN+rVV10": [0.86, 0.87, 4.4, 6.1, 7.3], "optB88-vdW": [0.44, 0.78, 5.5, 7.0, 8.0], "RPBE": [0.36, 0.74, 5.8, 7.3, 8.3], "bonds_at_the_saddle": "H–H 1.26 Å", "log10_prefactor": 13.8}, {"step": "H2* → H2(g)", "rev-vdW-DF2": [0.04, 0.04, 11.8, 11.7, 11.6], "r²SCAN+rVV10": [0.04, 0.04, 11.8, 11.7, 11.6], "optB88-vdW": [0.05, 0.05, 11.6, 11.6, 11.5], "RPBE": [-0.01, 0.0, 12.3, 12.1, 11.9], "log10_prefactor": 12.0}, {"step": "Ni* → Ni(s)", "reaction_energy_eV": {"rev-vdW-DF2": -0.96, "r²SCAN+rVV10": -1.2, "optB88-vdW": -0.92, "RPBE": -0.87}}, {"step": "Ni(s) + Al* → NiAl(s)", "reaction_energy_eV": {"rev-vdW-DF2": -1.5, "r²SCAN+rVV10": -1.62, "optB88-vdW": -1.43, "RPBE": -1.6}}]}, {"dose": "AlH(CH3)2", "sum": "3 AlH(CH3)2(g) → 2 Al(CH3)3(g) + Al* + 3/2 H2(g)", "steps": [{"step": "AlH(CH3)2(g) → AlH(CH3)2*", "times": "3", "rev-vdW-DF2": [-1.78, 0.0, 3.7, 4.8, 4.9], "r²SCAN+rVV10": [-2.09, 0.0, 2.7, 4.1, 4.8], "optB88-vdW": [-1.72, 0.0, 3.6, 4.7, 4.9], "RPBE": [-1.06, 0.0, 4.6, 5.0, 4.9]}, {"step": "AlH(CH3)2* → Al(CH3)2* + H*", "times": "3", "rev-vdW-DF2": [-0.1, 0.06, 12.9, 13.0, 13.1], "r²SCAN+rVV10": [-0.14, 0.05, 13.0, 13.1, 13.1], "optB88-vdW": [-0.07, 0.08, 12.7, 12.8, 12.9], "RPBE": [-0.11, 0.06, 13.0, 13.1, 13.1], "bonds_at_the_saddle": "Al–H 2.54 Å", "log10_prefactor": 13.6}, {"step": "Al(CH3)2* → Al(CH3)* + CH3*", "rev-vdW-DF2": [0.25, 0.42, 7.2, 8.0, 8.5], "r²SCAN+rVV10": [0.08, 0.36, 7.8, 8.5, 8.9], "optB88-vdW": [0.37, 0.45, 6.8, 7.7, 8.2], "RPBE": [0.39, 0.56, 5.7, 6.7, 7.4], "bonds_at_the_saddle": "Al–C 3.01 Å", "log10_prefactor": 11.7}, {"step": "Al(CH3)* → Al* + CH3*", "rev-vdW-DF2": [1.26, 1.47, -3.4, -0.7, 1.2], "r²SCAN+rVV10": [1.33, 1.69, -5.6, -2.5, -0.4], "optB88-vdW": [1.33, 1.47, -3.3, -0.6, 1.3], "RPBE": [1.63, 1.81, -6.9, -3.6, -1.3], "bonds_at_the_saddle": "Al–C 3.02 Å", "log10_prefactor": 12.3}, {"step": "Al(CH3)2* + CH3* → Al(CH3)3*", "times": "2", "rev-vdW-DF2": [0.11, 0.24, 9.9, 10.4, 10.7], "r²SCAN+rVV10": [0.26, 0.33, 9.0, 9.6, 10.0], "optB88-vdW": [0.0, 0.2, 10.3, 10.7, 11.0], "RPBE": [0.08, 0.27, 9.6, 10.1, 10.5], "bonds_at_the_saddle": "Al–C 2.90 Å", "log10_prefactor": 12.5}, {"step": "Al(CH3)3* → Al(CH3)3(g)", "times": "2", "rev-vdW-DF2": [0.91, 0.91, 8.6, 10.2, 11.2], "r²SCAN+rVV10": [1.08, 1.08, 6.8, 8.6, 9.9], "optB88-vdW": [0.93, 0.93, 8.4, 10.0, 11.0], "RPBE": [-0.05, 0.0, 13.0, 13.1, 13.1], "log10_prefactor": 18.2}, {"step": "2 H* → H2*", "times": "3/2", "values": "as above"}, {"step": "H2* → H2(g)", "times": "3/2", "values": "as above"}]}]}, "competing_reactions": {"fastest_steps_of_each_reactant_and_ligand": {"Ni(EtCp)2*": [{"step": "Ni(EtCp)2* → Ni(EtCp)2(g)", "rev-vdW-DF2": [1.04, 1.04, 8.6, 10.3, 11.5], "r²SCAN+rVV10": [1.03, 1.03, 8.7, 10.4, 11.6], "optB88-vdW": [1.14, 1.14, 7.5, 9.4, 10.7], "RPBE": [-0.18, 0.0, 13.0, 13.1, 13.1], "log10_prefactor": 19.4}, {"step": "Ni(EtCp)2* → Ni(EtCp)* + (EtCp)*", "values": "as above"}, {"step": "Ni(EtCp)2* → Ni(cyclo[C(CHCH3)CHCHCHCH])(EtCp)* + H*", "rev-vdW-DF2": [-0.38, 0.87, 4.8, 6.1, 7.0], "r²SCAN+rVV10": [-0.43, 1.11, 2.2, 4.0, 5.2], "optB88-vdW": [-0.17, 0.95, 3.9, 5.4, 6.4], "RPBE": [1.04, 1.22, 1.0, 3.0, 4.4], "bonds_at_the_saddle": "C–H 1.79 Å", "log10_prefactor": 13.7}], "AlH(CH3)2*": [{"step": "AlH(CH3)2* → Al(CH3)2* + H*", "values": "as above"}, {"step": "AlH(CH3)2* → AlH(CH3)* + CH3*", "rev-vdW-DF2": [0.28, 0.39, 8.0, 8.7, 9.2], "r²SCAN+rVV10": [0.11, 0.31, 8.8, 9.3, 9.7], "optB88-vdW": [0.39, 0.43, 7.5, 8.3, 8.8], "RPBE": [0.39, 0.53, 6.5, 7.4, 8.1], "bonds_at_the_saddle": "Al–C 2.99 Å", "log10_prefactor": 12.1}, {"step": "AlH(CH3)2* → AlH(CH3)2(g)", "rev-vdW-DF2": [1.78, 1.78, -1.3, 1.8, 4.0], "r²SCAN+rVV10": [2.09, 2.09, -4.5, -0.8, 1.7], "optB88-vdW": [1.72, 1.72, -0.7, 2.3, 4.5], "RPBE": [1.06, 1.06, 6.4, 8.2, 9.4], "log10_prefactor": 17.5}], "(EtCp)*": [{"step": "(EtCp)* → cyclo[C(CHCH3)CHCHCHCH]* + H*", "values": "as above"}], "CH3*": [{"step": "CH3* → CH2* + H*", "rev-vdW-DF2": [0.4, 0.87, 5.1, 6.5, 7.5], "r²SCAN+rVV10": [0.36, 0.89, 5.0, 6.4, 7.5], "optB88-vdW": [0.43, 0.92, 4.6, 6.1, 7.2], "RPBE": [0.53, 0.96, 4.2, 5.8, 6.9], "bonds_at_the_saddle": "C–H 1.88 Å", "log10_prefactor": 14.2}, {"step": "CH3* → CH3(g)", "rev-vdW-DF2": [1.69, 1.69, -0.5, 2.4, 4.4], "r²SCAN+rVV10": [1.69, 1.69, -0.6, 2.4, 4.4], "optB88-vdW": [1.59, 1.59, 0.5, 3.3, 5.2], "RPBE": [1.12, 1.12, 5.5, 7.4, 8.7], "log10_prefactor": 17.2}]}, "the_precursor_alone": {"about": "One dose and purge of the precursor on the clean face at 400 °C, in rev-vdW-DF2's simulation.", "gases_given_off_less_taken_up_per_nm2": {"cyclo[C(CHCH3)CHCHCHCH](g)": 50, "H2(g)": 26, "Ni(EtCp)2(g)": -25, "EtCpH(g)": 0.0077}, "left_on_each_nm2": {"Ni*": 1.7, "C2*": 0.15, "C*": 0.11, "CCCHCHCC*": 0.056}, "one_of_its_routes": "Ni(EtCp)2(g) → Ni(s) + 2 cyclo[C(CHCH3)CHCHCHCH](g) + H2(g)", "steps": [{"step": "Ni(EtCp)2(g) → Ni(EtCp)2*", "values": "as above"}, {"step": "Ni(EtCp)2* → Ni(EtCp)* + (EtCp)*", "values": "as above"}, {"step": "Ni(EtCp)* → Ni(cyclo[C(CHCH3)CHCHCHCH])* + H*", "values": "as above"}, {"step": "Ni(cyclo[C(CHCH3)CHCHCHCH])* → Ni* + cyclo[C(CHCH3)CHCHCHCH]*", "values": "as above"}, {"step": "(EtCp)* → cyclo[C(CHCH3)CHCHCHCH]* + H*", "values": "as above"}, {"step": "cyclo[C(CHCH3)CHCHCHCH]* → cyclo[C(CHCH3)CHCHCHCH](g)", "times": "2", "values": "as above"}, {"step": "2 H* → H2*", "values": "as above"}, {"step": "H2* → H2(g)", "values": "as above"}, {"step": "Ni* → Ni(s)", "values": "as above"}]}, "by_thermodynamics": {"about": "Each reactant's most favourable overall reaction by itself or with the film, whatever its rate, among the calculated solids and this network's gases, by rev-vdW-DF2's free energy at 300 °C.", "Ni(EtCp)2": {"reaction": "3/2 NiAl(s) + Ni(EtCp)2(g) → 1/2 Ni5Al3(s) + 19/2 C(s) + 9/2 CH4(g)", "electronic energy, and free energy at 200, 300 and 400 °C with each gas at 1 bar, in eV": {"rev-vdW-DF2": [-6.07, -8.1, -8.47, -8.82], "r²SCAN+rVV10": [-5.8, -7.83, -8.2, -8.55], "optB88-vdW": [-6.22, -8.25, -8.62, -8.97], "RPBE": [-5.11, -7.14, -7.51, -7.86]}, "agreement": "The functionals agree on the sign at 300 °C, where they differ by up to 1.11 eV, or 14% of its mean size."}, "AlH(CH3)2": {"reaction": "2 NiAl(s) + AlH(CH3)2(g) → Ni2Al3(s) + 1/4 C(s) + 7/4 CH4(g)", "electronic energy, and free energy at 200, 300 and 400 °C with each gas at 1 bar, in eV": {"rev-vdW-DF2": [-2.04, -1.97, -1.98, -1.99], "r²SCAN+rVV10": [-2.14, -2.07, -2.08, -2.09], "optB88-vdW": [-1.98, -1.91, -1.92, -1.93], "RPBE": [-1.93, -1.87, -1.88, -1.88]}, "agreement": "The functionals agree on the sign at 300 °C, where they differ by up to 0.20 eV, or 10% of its mean size."}}, "decomposition_in_the_gas": {"method": "Single points in Gaussian bases in our DFT code, on PBE0-D3(BJ) structures, for the single steps that a search with the learned potential OrbMol-v2 found likeliest. Saddles have transition-state theory's rates, and bonds that break without one a ceiling, from rejoining at every collision. The rates are for 10 Pa of the vapour in 100 Pa of N2, and are forward ones alone, so less is lost where the products rejoin. Surfaces, chains and routes of several steps aren't counted, and can be far faster. Against 5 measured rates of silanes' and aluminium alkyls' eliminations at high pressure, the rates were off by a mean factor of 18.1 in ωB97M-V, 19.8 in PBE0-D3(BJ) and 86.0 in r²SCAN-D4. As free-energy barriers, in ωB97M-V, 8 differences between them of over 0.2 eV (0.68 on average) were 29% off, and 100% had the right sign. So ωB97M-V missed our pass mark (tenfold, with differences under 50% off and 85% right in sign). No transition metal's rate was checked, nor the slowing at low pressure. These rates aren't in the simulation.", "Ni(EtCp)2": {"fastest_at_400_°C": "Ni(EtCp)2 → NiH(EtCp) + cyclo[C(CHCH3)CHCHCHCH]", "log10 of a ceiling on the calculated channels' forward rate per second at 200, 300 and 400 °C": {"ωB97M-V": [-12.8, -8.1, -4.6], "PBE0-D3(BJ)": [-11.4, -7.0, -3.7], "r²SCAN-D4": [-8.5, -4.0, -0.8], "ωB97M(2)": [-11.2, -6.0, -2.4]}}, "AlH(CH3)2": {"fastest_at_400_°C": "AlH(CH3)2 → AlH(CH3) + CH3", "log10 of a ceiling on the calculated channels' forward rate per second at 200, 300 and 400 °C": {"ωB97M-V": [-20.9, -14.0, -9.5], "PBE0-D3(BJ)": [-19.9, -12.5, -7.8], "r²SCAN-D4": [-18.8, -11.5, -6.9], "ωB97M(2)": [-21.1, -13.9, -9.3], "CCSD(T)": [-20.2, -13.2, -8.7]}, "notes_on_the_results": {"doubts": ["The splitting of Al2H2(CH3)4 or Al3H3(CH3)6 isn't counted as decomposition. In ωB97M-V, under 0.1% of the formula units in 10 Pa are single AlH(CH3)2 at 100 °C, and 99.9% at 400 °C. The total lacks their reactions with each other, and the oligomers' own channels."]}}}}, "simulated_growth": {"about": "Simulated every 25 °C. Growth is the metal's atoms a nm² in the last cycle, and counts from 0.15. It's unlimited, as in chemical vapour deposition, if it's over 30 or if a dose of the precursor by itself still deposits over a quarter as much after 200 to 1,900 s of it, on the shared steps, which lack any traps or routes that this cycle's add. That deposit may then still be changing, by tenfold or more. What one reactant deposits otherwise is named at about that share, and etching is a net loss of the metal. Such rates assume an endless supply of gas. Self-limited growth needn't be saturated, since the cycle may clear the residues that stop a reactant by itself. A window is where growth is self-limited, the metal's share of the deposit is within 9 at.% of the film's, the precursor doesn't go on depositing with its residues, and no foreign solid is named. One is named only if it's favoured at the end of every dose (in unlimited growth, of the precursor's), among the elements and the incomplete set of compounds, nearly all binary, that were calculated. The face also has to hold over one atom a nm² of each of its foreign elements, even if only in whole ligands, so a solid may be favoured within a window too. Of several, the one that gains most for each of its atoms is named, though another may be more stable. All four functionals put every checked deposition from a halide, a carbonyl or RuO4 too far uphill, by about half of its enthalpy's mean size, so a lack of growth, or etching, may be false even where they agree.", "doubt": "Any metal from the precursor by itself grows at this compound face's rates, though it would soon cover the face, so such growth may be false. The precursor's carbon has no sink in the model's main runs, so any that stays shuts the face, and limits the growth by assumption. A lack of deposition by the precursor alone, or a window's upper end, is therefore no sign that it's stable. In the other limit, if its carbon can also become graphite with no barrier, which may be too easy, the precursor alone first goes on depositing at 225 °C in rev-vdW-DF2. Only bare C atoms and chains become graphite, so any other fragments can jam the face, and delay that by over 100 K. Near or below the simulated amounts of Al(CH3)*, DFT's layers rebuild the face or react, so their saturation is unsure, and a real face may go on reacting.", "rev-vdW-DF2": {"outcomes": {"50 to 200 °C": "no growth of NiAl, with solid C favoured", "225 to 250 °C": "no growth of NiAl, with solid C favoured; the co-reactant by itself, from the clean face, goes on depositing its own metal", "275 to 325 °C": "the cycles deposit an excess of the co-reactant's metal, with solid C favoured; the co-reactant by itself, from the clean face, goes on depositing its own metal", "350 to 650 °C": "the cycles deposit an excess of the co-reactant's metal, with solid C favoured; the co-reactant by itself, from the clean face, goes on depositing its own metal; the precursor by itself deposits more if its residues can form Ni3C (which is unstable to its elements at 300 °C, and so stands for an impure film)"}, "°C": [100, 150, 200, 250, 300, 350, 400], "Ni in a cycle": [0, 0, 0, 0, 0, 0, 0], "Al in a cycle": [0, 0, 0.062, 0.93, 8.9, 16, 44], "Ni from the precursor alone, with no sink for its carbon": [0, 0, 0.068, 0.86, 0.36, 0.23, 0.13], "the same if its residues can form solids": [0, 0, 0.068, 0.86, 0.36, 1.4, 13], "Ni from the precursor alone, if its residues can form solids, and its carbon graphite, with no barrier": [0, 0, 0.068, 1.1, 1.1, 7.3, 21], "atoms from AlH(CH3)2 alone, in one dose after a long exposure of the clean face": [0, 0, 0, 0.92, 2.3, 6.2, 15], "still_changing_in_the_last_cycle": "200 and 300 to 650 °C", "earlier_cycles_that_did_grow_where_the_last_doesn't,_if_ten_or_more": {"225 °C": 10}, "C left in broken ligands by its first dose": [0.25, 0.44, 0.8, 0.52, 0.2, 0.77, 0.74], "at_250_°C_where_the_cycles_give_no_growth": {"left_on_each_nm2": {"Al*": 13, "Al(CH3)*": 8.5, "cyclo[C(CC)CCHCHCH]*": 4.0, "CCHCHCC*": 0.36}}}, "r²SCAN+rVV10": {"outcomes": {"50 to 275 °C": "no growth of NiAl, with solid C favoured", "300 °C": "no growth of NiAl, with solid C favoured; the co-reactant by itself, from the clean face, goes on depositing its own metal", "325 to 475 °C": "the cycles deposit an excess of the co-reactant's metal, with solid C favoured; the co-reactant by itself, from the clean face, goes on depositing its own metal", "500 to 650 °C": "the cycles deposit an excess of the co-reactant's metal, with solid C favoured; the co-reactant by itself, from the clean face, goes on depositing its own metal; the precursor by itself deposits more if its residues can form Ni3C (which is unstable to its elements at 300 °C, and so stands for an impure film)"}, "°C": [100, 150, 200, 250, 300, 350, 400], "Ni in a cycle": [0, 0, 0.011, 0, 0, 0, 0], "Al in a cycle": [0, 0, 0, 0.0067, 0.28, 3.7, 36], "Ni from the precursor alone, with no sink for its carbon": [0, 0, 0, 0.026, 0.0096, 0.023, 0.023], "Ni from the precursor alone, if its residues can form solids, and its carbon graphite, with no barrier": [0, 0, 0, 0.028, 0.025, 0.23, 1.1], "atoms from AlH(CH3)2 alone, in one dose after a long exposure of the clean face": [0, 0, 0, 0, 0.27, 3.7, 36], "still_changing_in_the_last_cycle": "275 and 525 to 650 °C", "C left in broken ligands by its first dose": [4.5, 4.2, 3.8, 3.1, 3.4, 3.9, 2.5], "at_300_°C_where_the_cycles_give_no_growth": {"left_on_each_nm2": {"Al*": 13, "Al(CH3)*": 8.5, "CCCHCHCC*": 3.5, "cyclo[C(CC)CCHCHCH]*": 0.059}}}, "optB88-vdW": {"outcomes": {"50 to 225 °C": "no growth of NiAl, with solid C favoured", "250 °C": "no growth of NiAl, with solid C favoured; the co-reactant by itself, from the clean face, goes on depositing its own metal", "275 to 300 °C": "the cycles deposit an excess of the co-reactant's metal, with solid C favoured; the co-reactant by itself, from the clean face, goes on depositing its own metal", "325 to 650 °C": "the cycles deposit an excess of the co-reactant's metal, with solid C favoured; the co-reactant by itself, from the clean face, goes on depositing its own metal; the precursor by itself deposits more if its residues can form Ni3C (which is unstable to its elements at 300 °C, and so stands for an impure film)"}, "°C": [100, 150, 200, 250, 300, 350, 400], "Ni in a cycle": [0, 0, 0.011, 0, 0, 0, 0], "Al in a cycle": [0, 0, 0.016, 0.52, 8.3, 43, 52], "Ni from the precursor alone, with no sink for its carbon": [0, 0, 0.015, 0.49, 2.9, 1.2, 4.0], "the same if its residues can form solids": [0, 0, 0.015, 0.49, 3.0, 6.4, 38], "Ni from the precursor alone, if its residues can form solids, and its carbon graphite, with no barrier": [0, 0, 0.015, 0.49, 3.0, 7.4, 37], "atoms from AlH(CH3)2 alone, in one dose after a long exposure of the clean face": [0, 0, 0, 0.51, 7.0, 7.5, 20], "still_changing_in_the_last_cycle": "200 to 225 and 325 to 650 °C", "C left in broken ligands by its first dose": [0.025, 0.15, 0.71, 1.3, 0.01, 0.053, 0.19], "at_250_°C_where_the_cycles_give_no_growth": {"left_on_each_nm2": {"Al*": 13, "Al(CH3)*": 8.5, "CCHCHCC*": 2.2, "cyclo[C(CC)CCHCHCH]*": 2.2}}}, "RPBE": {"outcomes": {"50 to 325 °C": "no growth of NiAl, with solid C favoured", "350 °C": "no growth of NiAl, with solid C favoured; the co-reactant by itself, from the clean face, goes on depositing its own metal", "375 to 650 °C": "the cycles deposit an excess of the co-reactant's metal, with solid C favoured; the co-reactant by itself, from the clean face, goes on depositing its own metal"}, "°C": [100, 150, 200, 250, 300, 350, 400], "Ni in a cycle": [0, 0, 0, 0, 0, 0, 0], "Al in a cycle": [0, 0, 0, 0, 0.022, 0.57, 5.0], "Ni from the precursor alone, with no sink for its carbon": [0, 0, 0, 0, 0, 0, 0], "Ni from the precursor alone, if its residues can form solids, and its carbon graphite, with no barrier": [0, 0, 0, 0, 0, 0, 0], "atoms from AlH(CH3)2 alone, in one dose after a long exposure of the clean face": [0, 0, 0, 0, 0.015, 0.4, 4.4], "C left in broken ligands by its first dose": [0, 0, 0, 0, 0, 0, 0], "at_350_°C_where_the_cycles_give_no_growth": {"left_on_each_nm2": {"Al*": 13, "Al(CH3)*": 6.3, "CCCHCHCC*": 0.27, "C2*": 0.23}}}, "rev-vdW-DF2, if every adsorbate crowds every other": {"50 to 75 °C": "no growth of NiAl", "100 to 275 °C": "no growth of NiAl, with solid C favoured", "300 °C": "no growth of NiAl, with solid C favoured; the co-reactant by itself, from the clean face, goes on depositing its own metal", "325 to 375 °C": "the cycles deposit an excess of the co-reactant's metal, with solid C favoured; the co-reactant by itself, from the clean face, goes on depositing its own metal; the precursor by itself deposits more if its residues can form Ni3C (which is unstable to its elements at 300 °C, and so stands for an impure film)", "400 to 425 °C": "the cycles deposit an excess of the co-reactant's metal; the co-reactant by itself, from the clean face, goes on depositing its own metal; the precursor by itself deposits more if its residues can form Ni3C (which is unstable to its elements at 300 °C, and so stands for an impure film)", "450 to 650 °C": "the cycles deposit an excess of the co-reactant's metal, with solid C favoured; the co-reactant by itself, from the clean face, goes on depositing its own metal; the precursor by itself deposits more if its residues can form Ni3C (which is unstable to its elements at 300 °C, and so stands for an impure film)"}}, "one_simulated_cycle": {"about": "Cycle 49 of rev-vdW-DF2's simulation at 400 °C, on each nm². Only the largest amounts are given.", "doses": [{"dose": "Ni(EtCp)2", "gases_given_off_less_taken_up": {"CH3(g)": 0.016}, "left_after_its_purge": {"Al*": 13, "Al(CH3)*": 8.5, "cyclo[C(CC)CCHCHCH]*": 4.4}, "change_in_solids": {}}, {"dose": "AlH(CH3)2", "gases_given_off_less_taken_up": {"CH3(g)": 87, "AlH(CH3)2(g)": -44, "H2(g)": 22, "AlH2(CH3)(g)": 0.084}, "left_after_its_purge": {"Al*": 13, "Al(CH3)*": 8.5, "cyclo[C(CC)CCHCHCH]*": 4.4}, "change_in_solids": {"Al(s)": 44}}]}, "simulated_window_up_to_400_°C": {"rev-vdW-DF2": "none", "r²SCAN+rVV10": "none", "optB88-vdW": "none", "RPBE": "none", "agreement": "No functional has one.", "rev-vdW-DF2, if every adsorbate crowds every other": "none"}}